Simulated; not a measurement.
{"material": "amorphous Hf₀.₅Mg₀.₅O₀.₉₁N₀.₃₉ on InGaAs₂", "family": "amorphous insulators on silicon, germanium and other cubic channels", "design": {"channel": "InGaAs2", "host": "Hf", "guest": "Mg", "share": 0.5, "nitrogen": 0.3}, "what": "one periodic stack of amorphous Hf₀.₅Mg₀.₅O₀.₉₁N₀.₃₉ and InGaAs₂(001), with two interfaces", "formula": "Ga24Hf34In24Mg34As40N30O69", "method": "A stack is periodic, with two abrupt interfaces on InGaAs₂(001), and has no native oxide, interlayer, hydrogen or fixed charge. Both of the channel's faces end in Ga and In. The insulator has just enough extra anions to take the electrons of the faces' cut bonds. The channel is an unstrained, ordered cell of eight atoms, and not a random alloy. The insulator was melted and quenched between the faces by the learned potential PET-MAD, with every mass set to 25 u, under restraints that keep the channel whole, its back bonds free of anions, the anions apart and the film unpolarised. Then r²SCAN relaxed it for up to about eight steps at one k-point, with the channel's inner planes held, and lined up the two sides by the potentials at their atoms. The insulator's edges are medians over 6 cells of the glass alone, which PET-MAD quenched and r²SCAN relaxed. They are from PBE0 with 1/ε∞ of exact exchange, in one snapshot of PET-MAD's zero-point and 300 K vibrations. The channel's edges are HSE06's at r²SCAN's lattice, with the valence edge raised as spin–orbit coupling raises r²SCAN's. The code is our DFT code, but for the channel's lattice and spin–orbit shift and the glass's ε∞, which are VASP's.", "check_against_measurements": {"summary": "This method failed its check, against internal photoemission from one group on 12 channels and photoemission from seven groups on silicon. Between channels, a change in the insulator's conduction edge over the channel's valence edge was 0.68 eV off (root mean square), where 0.5 was allowed and predicting no change gives 0.70. A change of insulator was 0.69 eV off for electrons, against 0.64, and 0.87 for holes, against 0.92. Without silica, both were about twice as far off as predicting no change. Against internal photoemission, the conduction edges of insulators other than silica lay 0.5 eV too low on silicon, on average, and 0.5 eV too high on germanium. Barriers for holes were 0.7 eV too high on average, and Al₂O₃'s and HfO₂'s on silicon 0.9 to 2.3 eV too high. Nine of the alloy channels weren't compared, SiGe among them. The channel's gap, which the barrier for electrons subtracts, is unchecked, as are the density, the permittivity and the bonds.", "properties": {}}, "caveats": ["The potential feels no long-range field, and it sets where the ions near the interface end up, and so the interface's dipole. Melting eight pairs again in r²SCAN moved their mean barriers by up to 0.7 eV, and the standard errors leave that out.", "A stack has a gap if r²SCAN gives it over 0.3 eV at its one k-point. The others are averaged in, and the mean is unsound if they are the majority.", "By our own rule, a cell is partly crystallised if its cations' strongest Bragg peak is over half a perfect crystal's. Glassy ones have 0.15 to 0.4 of it, and some lie between.", "The hybrid's gaps of these glasses can miss those of real films by about 2 eV either way. Silica's is 9.9 eV against a measured 8.9 (Afanas'ev and Stesmans, 2000)."], "against_photoemission": "This very pair wasn't compared. In the check's HfO₂ on InGaAs₂, the insulator's conduction edge over the channel's valence edge is within 0.1 eV of one group's measured value, and the barrier for holes is 0.55 eV above what follows from that group's gap of the insulator. Nitrogen moves the valence edge, and this design may miss by another amount.", "this_stack": {"electron_barrier_ev": 2.297, "hole_barrier_ev": 1.542, "r2scan_gap_at_one_k_point_ev": 1.447}, "mean_of_all_stacks": {"electron_barrier_ev": 2.397, "hole_barrier_ev": 1.441, "percent_with_a_gap": 100.0}, "partly_crystallised": false, "strongest_bragg_peak_of_the_cations": 0.272, "mean_atom_of_the_channel_faces": {"bonds_to_insulator_anions": 1.875, "bonds_to_insulator_cations": 0.125, "bonds_along_the_face": 0.125, "share_with_under_four_bonds": 0.188}, "largest_force_left_ev_angstrom": 0.086, "quench_ps": 13.8, "structure_from_learned_potential": {"lattice_angstrom": [[11.782, 0.0, 0.0], [0.0, 11.782, 0.0], [0.0, 0.0, 32.316]], "sites_fractional": [["Ga", 0.0022, 0.049, 0.4707], ["In", 0.2201, 0.2372, 0.4616], ["Ga", 0.0336, 0.5191, 0.4631], ["In", 0.2153, 0.7265, 0.4384], ["Ga", 0.5122, 0.0143, 0.4573], ["In", 0.7133, 0.2404, 0.4573], ["Ga", 0.4857, 0.5275, 0.4531], ["In", 0.7105, 0.7203, 0.449], ["As", 0.1123, 0.3771, 0.4134], ["As", 0.3832, 0.1364, 0.4153], ["As", 0.0977, 0.8945, 0.414], ["As", 0.3809, 0.6327, 0.4016], ["As", 0.6029, 0.383, 0.4109], ["As", 0.8809, 0.1383, 0.4161], ["As", 0.6119, 0.8801, 0.4066], ["As", 0.889, 0.6233, 0.4165], ["Ga", 0.9971, 0.2524, 0.366], ["In", 0.2523, 0.003, 0.3675], ["Ga", 0.9982, 0.7539, 0.3666], ["In", 0.2449, 0.4928, 0.3631], ["Ga", 0.4981, 0.2517, 0.3654], ["In", 0.756, 0.0042, 0.3657], ["Ga", 0.5038, 0.7578, 0.3608], ["In", 0.7522, 0.498, 0.3667], ["As", 0.1151, 0.125, 0.319], ["As", 0.385, 0.375, 0.319], ["As", 0.1151, 0.625, 0.319], ["As", 0.385, 0.875, 0.319], ["As", 0.6151, 0.125, 0.319], ["As", 0.885, 0.375, 0.319], ["As", 0.6151, 0.625, 0.319], ["As", 0.885, 0.875, 0.319], ["Ga", 0.0, 0.0, 0.2734], ["In", 0.25, 0.25, 0.2734], ["Ga", 0.0, 0.5, 0.2734], ["In", 0.25, 0.75, 0.2734], ["Ga", 0.5, 0.0, 0.2734], ["In", 0.75, 0.25, 0.2734], ["Ga", 0.5, 0.5, 0.2734], ["In", 0.75, 0.75, 0.2734], ["As", 0.1151, 0.375, 0.2279], ["As", 0.385, 0.125, 0.2279], ["As", 0.1151, 0.875, 0.2279], ["As", 0.385, 0.625, 0.2279], ["As", 0.6151, 0.375, 0.2279], ["As", 0.885, 0.125, 0.2279], ["As", 0.6151, 0.875, 0.2279], ["As", 0.885, 0.625, 0.2279], ["Ga", 0.0, 0.25, 0.1823], ["In", 0.25, 0.0, 0.1823], ["Ga", 0.0, 0.75, 0.1823], ["In", 0.25, 0.5, 0.1823], ["Ga", 0.5, 0.25, 0.1823], ["In", 0.75, 0.0, 0.1823], ["Ga", 0.5, 0.75, 0.1823], ["In", 0.75, 0.5, 0.1823], ["As", 0.1151, 0.125, 0.1367], ["As", 0.385, 0.375, 0.1367], ["As", 0.1151, 0.625, 0.1367], ["As", 0.385, 0.875, 0.1367], ["As", 0.6151, 0.125, 0.1367], ["As", 0.885, 0.375, 0.1367], ["As", 0.6151, 0.625, 0.1367], ["As", 0.885, 0.875, 0.1367], ["Ga", 0.0019, 0.0024, 0.0915], ["In", 0.2534, 0.2492, 0.0906], ["Ga", 0.9973, 0.5041, 0.0932], ["In", 0.2522, 0.7472, 0.0934], ["Ga", 0.5011, 0.0031, 0.0884], ["In", 0.7563, 0.2407, 0.0891], ["Ga", 0.5026, 0.4981, 0.0897], ["In", 0.7504, 0.7469, 0.0891], ["As", 0.1289, 0.4006, 0.0478], ["As", 0.3649, 0.111, 0.0428], ["As", 0.114, 0.869, 0.0492], ["As", 0.3909, 0.6367, 0.0458], ["As", 0.6108, 0.359, 0.0419], ["As", 0.9036, 0.1241, 0.0391], ["As", 0.6264, 0.8817, 0.042], ["As", 0.8974, 0.6245, 0.0427], ["Ga", 0.0241, 0.2794, 0.0027], ["In", 0.251, 0.9445, 0.9937], ["Ga", 0.0162, 0.7672, 0.9934], ["In", 0.2311, 0.5557, 0.999], ["Ga", 0.4729, 0.2327, 0.9971], ["In", 0.8139, 0.942, 0.0002], ["Ga", 0.4842, 0.7771, 0.9975], ["In", 0.7877, 0.4576, 0.0103], ["N", 0.5168, 0.477, 0.5683], ["O", 0.5144, 0.6464, 0.8736], ["O", 0.704, 0.9602, 0.7329], ["O", 0.9768, 0.463, 0.5165], ["N", 0.7412, 0.0959, 0.5726], ["N", 0.1374, 0.861, 0.7817], ["Hf", 0.5111, 0.3437, 0.6974], ["Mg", 0.4283, 0.8537, 0.7607], ["Hf", 0.3043, 0.4346, 0.8259], ["Hf", 0.9501, 0.8368, 0.6504], ["O", 0.8752, 0.7468, 0.5627], ["N", 0.2556, 0.7775, 0.8711], ["N", 0.1205, 0.124, 0.6179], ["Hf", 0.6352, 0.4207, 0.6114], ["Hf", 0.2963, 0.1419, 0.8608], ["N", 0.5623, 0.7363, 0.7208], ["Hf", 0.8913, 0.282, 0.915], ["O", 0.5351, 0.4787, 0.6567], ["Mg", 0.2067, 0.31, 0.6524], ["Hf", 0.304, 0.215, 0.7424], ["Hf", 0.7075, 0.1585, 0.6338], ["Mg", 0.9336, 0.6045, 0.5448], ["Mg", 0.8912, 0.5774, 0.6793], ["O", 0.2064, 0.0703, 0.725], ["Mg", 0.8608, 0.9287, 0.7464], ["O", 0.695, 0.8277, 0.5018], ["N", 0.2769, 0.5156, 0.9341], ["Hf", 0.9283, 0.0402, 0.8643], ["O", 0.8821, 0.1445, 0.6476], ["O", 0.0045, 0.411, 0.7987], ["O", 0.1719, 0.6514, 0.7466], ["O", 0.278, 0.5296, 0.5683], ["O", 0.7627, 0.0244, 0.8637], ["Hf", 0.6279, 0.5126, 0.851], ["O", 0.8089, 0.6002, 0.73], ["Hf", 0.4133, 0.6971, 0.69], ["Mg", 0.1461, 0.9071, 0.8871], ["N", 0.7848, 0.7956, 0.6469], ["O", 0.2055, 0.3319, 0.521], ["Mg", 0.1207, 0.4495, 0.5531], ["N", 0.3117, 0.1025, 0.7992], ["N", 0.4301, 0.3401, 0.9566], ["Hf", 0.3762, 0.3837, 0.5426], ["O", 0.599, 0.6948, 0.5704], ["Mg", 0.2406, 0.5062, 0.7296], ["O", 0.6005, 0.4604, 0.9081], ["Mg", 0.6648, 0.8575, 0.6851], ["O", 0.8908, 0.2103, 0.841], ["N", 0.7954, 0.3311, 0.6106], ["O", 0.061, 0.4167, 0.6112], ["O", 0.4651, 0.0945, 0.8692], ["O", 0.784, 0.5294, 0.5601], ["Hf", 0.2098, 0.6846, 0.5389], ["Hf", 0.1841, 0.6461, 0.9057], ["Mg", 0.3247, 0.9833, 0.6914], ["N", 0.7123, 0.3283, 0.5177], ["O", 0.1316, 0.2609, 0.9588], ["O", 0.6745, 0.351, 0.8319], ["O", 0.7437, 0.7561, 0.8831], ["O", 0.9813, 0.2352, 0.5603], ["Hf", 0.1978, 0.9754, 0.6072], ["Hf", 0.6003, 0.098, 0.7338], ["O", 0.3705, 0.7121, 0.7975], ["O", 0.5521, 0.1394, 0.9566], ["O", 0.9955, 0.3803, 0.8815], ["O", 0.2664, 0.0581, 0.5575], ["O", 0.3936, 0.5574, 0.7232], ["N", 0.9856, 0.9141, 0.7053], ["O", 0.3936, 0.445, 0.4864], ["O", 0.3062, 0.6432, 0.6388], ["N", 0.3685, 0.0082, 0.6299], ["Mg", 0.585, 0.2974, 0.9264], ["Mg", 0.646, 0.8109, 0.7724], ["O", 0.3057, 0.1101, 0.9247], ["N", 0.1298, 0.0747, 0.857], ["Hf", 0.9533, 0.307, 0.6439], ["O", 0.4897, 0.7635, 0.6356], ["O", 0.8192, 0.5201, 0.8365], ["N", 0.2647, 0.3119, 0.8671], ["O", 0.9565, 0.1283, 0.9185], ["Mg", 0.513, 0.5765, 0.7667], ["Mg", 0.668, 0.8914, 0.8592], ["O", 0.6474, 0.6356, 0.8011], ["Mg", 0.2597, 0.967, 0.5085], ["O", 0.8452, 0.2824, 0.7586], ["O", 0.1385, 0.9524, 0.9447], ["Hf", 0.4344, 0.7817, 0.8536], ["Hf", 0.2027, 0.7093, 0.8048], ["O", 0.7403, 0.5615, 0.6429], ["Hf", 0.7489, 0.6887, 0.5995], ["O", 0.1374, 0.6886, 0.9676], ["Mg", 0.9096, 0.1552, 0.7829], ["O", 0.5386, 0.6632, 0.9636], ["Mg", 0.7557, 0.3534, 0.7178], ["N", 0.0379, 0.6861, 0.6662], ["O", 0.3185, 0.8199, 0.7152], ["Hf", 0.0069, 0.528, 0.8459], ["Mg", 0.4699, 0.5215, 0.9413], ["O", 0.1586, 0.8503, 0.5431], ["O", 0.259, 0.3744, 0.77], ["O", 0.6249, 0.14, 0.7936], ["O", 0.2848, 0.2886, 0.5934], ["Mg", 0.7044, 0.1801, 0.8491], ["N", 0.61, 0.4398, 0.738], ["O", 0.897, 0.3473, 0.9734], ["O", 0.9421, 0.0026, 0.7975], ["Hf", 0.1453, 0.5758, 0.6353], ["Mg", 0.3987, 0.1884, 0.6233], ["N", 0.1388, 0.6272, 0.4854], ["N", 0.6333, 0.0894, 0.4888], ["O", 0.0157, 0.6391, 0.8956], ["Mg", 0.9317, 0.0898, 0.5912], ["Mg", 0.836, 0.3621, 0.8124], ["O", 0.0675, 0.2537, 0.6892], ["O", 0.8132, 0.8079, 0.7856], ["O", 0.6215, 0.0004, 0.6507], ["Mg", 0.4849, 0.0491, 0.8113], ["Hf", 0.8549, 0.3567, 0.5518], ["Mg", 0.6554, 0.5793, 0.6989], ["Hf", 0.7312, 0.9825, 0.5243], ["O", 0.9814, 0.8781, 0.8704], ["Mg", 0.973, 0.8356, 0.811], ["N", 0.4079, 0.8972, 0.9712], ["Hf", 0.4334, 0.6252, 0.5915], ["O", 0.7328, 0.253, 0.9052], ["O", 0.4748, 0.4639, 0.818], ["O", 0.4571, 0.01, 0.7324], ["N", 0.5306, 0.8804, 0.8124], ["O", 0.4216, 0.9099, 0.4877], ["N", 0.3517, 0.2591, 0.6835], ["N", 0.5704, 0.2521, 0.6079], ["O", 0.9065, 0.9778, 0.5112], ["Mg", 0.1241, 0.1092, 0.9312], ["Hf", 0.1633, 0.1927, 0.5594], ["Hf", 0.4602, 0.0189, 0.9292], ["O", 0.1793, 0.4633, 0.6778], ["Mg", 0.6403, 0.5203, 0.5254], ["O", 0.4495, 0.2359, 0.5295], ["Mg", 0.0732, 0.081, 0.6825], ["O", 0.9849, 0.6675, 0.8081], ["Mg", 0.5725, 0.3294, 0.7867], ["Hf", 0.6087, 0.207, 0.5448], ["O", 0.5702, 0.9273, 0.5565], ["Mg", 0.8948, 0.7662, 0.906], ["Hf", 0.2731, 0.3415, 0.9326], ["Mg", 0.0042, 0.3319, 0.7403], ["O", 0.1751, 0.9001, 0.6634], ["Mg", 0.6134, 0.7273, 0.9169], ["Mg", 0.9872, 0.8629, 0.5468], ["O", 0.0721, 0.1954, 0.778], ["O", 0.4694, 0.2449, 0.7525], ["N", 0.1871, 0.5551, 0.843], ["N", 0.5793, 0.6326, 0.4819], ["Mg", 0.0643, 0.2751, 0.8345], ["N", 0.1371, 0.1012, 0.4935], ["O", 0.5318, 0.877, 0.8985], ["N", 0.8915, 0.821, 0.9653], ["O", 0.0823, 0.6198, 0.5743], ["Hf", 0.1319, 0.8063, 0.7162], ["Hf", 0.5249, 0.7856, 0.5181], ["N", 0.6456, 0.2263, 0.6926], ["Hf", 0.8161, 0.6384, 0.788], ["O", 0.9987, 0.9331, 0.601], ["Hf", 0.5081, 0.9245, 0.6142], ["Hf", 0.1495, 0.0405, 0.7888], ["N", 0.3787, 0.7301, 0.547], ["O", 0.9007, 0.4091, 0.6891]]}, "structure_after_r2scan": {"lattice_angstrom": [[11.782, 0.0, 0.0], [0.0, 11.782, 0.0], [0.0, 0.0, 32.316]], "sites_fractional": [["Ga", 0.0064, 0.0406, 0.4703], ["In", 0.2231, 0.232, 0.4615], ["Ga", 0.0368, 0.5138, 0.4637], ["In", 0.2165, 0.7251, 0.4395], ["Ga", 0.5145, 0.0058, 0.4566], ["In", 0.7135, 0.2338, 0.4575], ["Ga", 0.4868, 0.5214, 0.4531], ["In", 0.7126, 0.7132, 0.45], ["As", 0.1143, 0.3735, 0.4134], ["As", 0.3862, 0.1333, 0.4153], ["As", 0.0973, 0.8908, 0.4133], ["As", 0.3823, 0.6328, 0.4027], ["As", 0.6041, 0.3779, 0.4108], ["As", 0.8841, 0.137, 0.4166], ["As", 0.6153, 0.8742, 0.4066], ["As", 0.8917, 0.6198, 0.4165], ["Ga", 0.9976, 0.2524, 0.3661], ["In", 0.2527, 0.0023, 0.368], ["Ga", 0.9973, 0.7513, 0.3664], ["In", 0.246, 0.4934, 0.364], ["Ga", 0.4977, 0.2501, 0.3651], ["In", 0.7568, 0.0044, 0.3666], ["Ga", 0.5031, 0.7566, 0.361], ["In", 0.7522, 0.4969, 0.3672], ["As", 0.1151, 0.125, 0.319], ["As", 0.385, 0.375, 0.319], ["As", 0.1151, 0.625, 0.319], ["As", 0.385, 0.875, 0.319], ["As", 0.6151, 0.125, 0.319], ["As", 0.885, 0.375, 0.319], ["As", 0.6151, 0.625, 0.319], ["As", 0.885, 0.875, 0.319], ["Ga", 0.0, 0.0, 0.2734], ["In", 0.25, 0.25, 0.2734], ["Ga", 0.0, 0.5, 0.2734], ["In", 0.25, 0.75, 0.2734], ["Ga", 0.5, 0.0, 0.2734], ["In", 0.75, 0.25, 0.2734], ["Ga", 0.5, 0.5, 0.2734], ["In", 0.75, 0.75, 0.2734], ["As", 0.1151, 0.375, 0.2279], ["As", 0.385, 0.125, 0.2279], ["As", 0.1151, 0.875, 0.2279], ["As", 0.385, 0.625, 0.2279], ["As", 0.6151, 0.375, 0.2279], ["As", 0.885, 0.125, 0.2279], ["As", 0.6151, 0.875, 0.2279], ["As", 0.885, 0.625, 0.2279], ["Ga", 0.0, 0.25, 0.1823], ["In", 0.25, 0.0, 0.1823], ["Ga", 0.0, 0.75, 0.1823], ["In", 0.25, 0.5, 0.1823], ["Ga", 0.5, 0.25, 0.1823], ["In", 0.75, 0.0, 0.1823], ["Ga", 0.5, 0.75, 0.1823], ["In", 0.75, 0.5, 0.1823], ["As", 0.1151, 0.125, 0.1367], ["As", 0.385, 0.375, 0.1367], ["As", 0.1151, 0.625, 0.1367], ["As", 0.385, 0.875, 0.1367], ["As", 0.6151, 0.125, 0.1367], ["As", 0.885, 0.375, 0.1367], ["As", 0.6151, 0.625, 0.1367], ["As", 0.885, 0.875, 0.1367], ["Ga", 0.0026, 0.0015, 0.0908], ["In", 0.25, 0.2524, 0.0905], ["Ga", 0.9936, 0.5059, 0.0919], ["In", 0.2519, 0.7469, 0.093], ["Ga", 0.5054, 0.9983, 0.0888], ["In", 0.7557, 0.2409, 0.0883], ["Ga", 0.5042, 0.4948, 0.0895], ["In", 0.7561, 0.7403, 0.0882], ["As", 0.1265, 0.4003, 0.0465], ["As", 0.3696, 0.1128, 0.0452], ["As", 0.1131, 0.8683, 0.0486], ["As", 0.3881, 0.6305, 0.0463], ["As", 0.6091, 0.3568, 0.0402], ["As", 0.9003, 0.1199, 0.039], ["As", 0.626, 0.874, 0.0417], ["As", 0.9037, 0.6283, 0.0401], ["Ga", 0.0223, 0.2724, 0.0028], ["In", 0.265, 0.9534, 0.9984], ["Ga", 0.047, 0.8202, 0.9779], ["In", 0.2237, 0.5612, 0.9981], ["Ga", 0.474, 0.2252, 0.9965], ["In", 0.8094, 0.9364, 0.9987], ["Ga", 0.4823, 0.7655, 0.9979], ["In", 0.7904, 0.4578, 0.0116], ["N", 0.5197, 0.4689, 0.5676], ["O", 0.5097, 0.6331, 0.873], ["O", 0.7014, 0.9443, 0.7326], ["O", 0.98, 0.4549, 0.5159], ["N", 0.7421, 0.085, 0.5718], ["N", 0.1324, 0.8476, 0.7808], ["Hf", 0.5101, 0.3291, 0.6971], ["Mg", 0.4266, 0.8412, 0.7596], ["Hf", 0.3023, 0.4195, 0.8253], ["Hf", 0.9478, 0.8247, 0.6492], ["O", 0.8785, 0.7365, 0.5637], ["N", 0.2532, 0.7682, 0.8694], ["N", 0.1192, 0.1137, 0.6164], ["Hf", 0.6352, 0.4091, 0.6109], ["Hf", 0.2947, 0.1298, 0.8617], ["N", 0.5592, 0.7223, 0.7209], ["Hf", 0.8874, 0.2678, 0.9164], ["O", 0.5354, 0.4636, 0.6567], ["Mg", 0.2064, 0.2946, 0.6521], ["Hf", 0.303, 0.2005, 0.742], ["Hf", 0.7078, 0.1456, 0.6332], ["Mg", 0.9358, 0.5945, 0.5454], ["Mg", 0.8896, 0.5656, 0.6797], ["O", 0.2045, 0.0545, 0.7259], ["Mg", 0.8587, 0.9125, 0.7464], ["O", 0.6978, 0.8171, 0.5029], ["N", 0.2744, 0.509, 0.9353], ["Hf", 0.9239, 0.0252, 0.8652], ["O", 0.8816, 0.1337, 0.6472], ["O", 0.0031, 0.3951, 0.7996], ["O", 0.1694, 0.6383, 0.7456], ["O", 0.2816, 0.5205, 0.5665], ["O", 0.7584, 0.0095, 0.8646], ["Hf", 0.6257, 0.4995, 0.8509], ["O", 0.8066, 0.5896, 0.7304], ["Hf", 0.4109, 0.6828, 0.69], ["Mg", 0.1459, 0.8972, 0.8869], ["N", 0.7837, 0.7821, 0.6467], ["O", 0.2076, 0.3242, 0.5201], ["Mg", 0.1236, 0.4403, 0.5528], ["N", 0.3092, 0.0901, 0.8004], ["N", 0.4251, 0.3285, 0.9557], ["Hf", 0.3785, 0.3754, 0.5416], ["O", 0.5975, 0.6912, 0.5715], ["Mg", 0.2384, 0.4918, 0.7292], ["O", 0.5972, 0.449, 0.9082], ["Mg", 0.6611, 0.8428, 0.6843], ["O", 0.8869, 0.1944, 0.8414], ["N", 0.7971, 0.3196, 0.6099], ["O", 0.0584, 0.4035, 0.6102], ["O", 0.4666, 0.0879, 0.8696], ["O", 0.7866, 0.5194, 0.56], ["Hf", 0.2111, 0.6765, 0.5399], ["Hf", 0.1836, 0.6362, 0.9041], ["Mg", 0.3226, 0.9695, 0.6902], ["N", 0.7113, 0.3207, 0.518], ["O", 0.1316, 0.247, 0.9596], ["O", 0.6709, 0.3365, 0.8327], ["O", 0.7394, 0.7395, 0.8835], ["O", 0.9814, 0.2234, 0.5571], ["Hf", 0.1971, 0.9633, 0.6054], ["Hf", 0.599, 0.0827, 0.7332], ["O", 0.3674, 0.7006, 0.7964], ["O", 0.5481, 0.1286, 0.957], ["O", 0.9917, 0.3646, 0.8822], ["O", 0.2689, 0.0512, 0.5574], ["O", 0.3914, 0.5419, 0.7229], ["N", 0.9823, 0.9009, 0.7045], ["O", 0.3936, 0.4372, 0.4853], ["O", 0.3035, 0.6294, 0.6385], ["N", 0.3683, 0.9936, 0.6287], ["Mg", 0.5805, 0.2852, 0.9247], ["Mg", 0.6435, 0.7967, 0.7719], ["O", 0.3006, 0.0791, 0.9245], ["N", 0.1253, 0.0642, 0.8589], ["Hf", 0.9523, 0.2969, 0.6446], ["O", 0.4874, 0.7507, 0.6364], ["O", 0.8171, 0.5062, 0.8368], ["N", 0.2671, 0.3009, 0.8687], ["O", 0.952, 0.114, 0.9199], ["Mg", 0.5115, 0.5617, 0.766], ["Mg", 0.6656, 0.8758, 0.8585], ["O", 0.6451, 0.6219, 0.8012], ["Mg", 0.2646, 0.9618, 0.5082], ["O", 0.8432, 0.2686, 0.7591], ["O", 0.1315, 0.9358, 0.9485], ["Hf", 0.4312, 0.7684, 0.8522], ["Hf", 0.1986, 0.6957, 0.8034], ["O", 0.7391, 0.5492, 0.6426], ["Hf", 0.7487, 0.6766, 0.5988], ["O", 0.146, 0.6979, 0.9635], ["Mg", 0.9044, 0.1393, 0.7831], ["O", 0.5358, 0.6514, 0.9641], ["Mg", 0.7545, 0.3389, 0.7179], ["N", 0.0364, 0.6743, 0.6665], ["O", 0.3159, 0.8062, 0.7143], ["Hf", 0.0056, 0.5124, 0.8462], ["Mg", 0.4673, 0.5097, 0.9419], ["O", 0.1614, 0.8437, 0.5455], ["O", 0.2561, 0.3593, 0.7699], ["O", 0.6243, 0.1256, 0.793], ["O", 0.2868, 0.2798, 0.5928], ["Mg", 0.7009, 0.1655, 0.8495], ["N", 0.6097, 0.4259, 0.7378], ["O", 0.8952, 0.339, 0.9737], ["O", 0.9395, 0.9875, 0.7985], ["Hf", 0.1432, 0.563, 0.6359], ["Mg", 0.3986, 0.1746, 0.6225], ["N", 0.139, 0.6251, 0.486], ["N", 0.6366, 0.0811, 0.4875], ["O", 0.0145, 0.6239, 0.896], ["Mg", 0.9327, 0.0811, 0.5904], ["Mg", 0.8331, 0.3475, 0.8128], ["O", 0.067, 0.2388, 0.6893], ["O", 0.8105, 0.794, 0.7865], ["O", 0.6191, 0.9867, 0.6496], ["Mg", 0.4832, 0.0375, 0.8116], ["Hf", 0.857, 0.345, 0.5514], ["Mg", 0.6541, 0.5656, 0.6988], ["Hf", 0.734, 0.9742, 0.5232], ["O", 0.9806, 0.8636, 0.8713], ["Mg", 0.9713, 0.8211, 0.8117], ["N", 0.4094, 0.8876, 0.9722], ["Hf", 0.4348, 0.6155, 0.5912], ["O", 0.7297, 0.239, 0.906], ["O", 0.4715, 0.4497, 0.818], ["O", 0.4535, 0.9977, 0.7316], ["N", 0.5285, 0.8679, 0.8119], ["O", 0.4219, 0.9024, 0.4867], ["N", 0.3508, 0.2414, 0.6831], ["N", 0.5707, 0.2398, 0.6069], ["O", 0.9098, 0.9681, 0.5098], ["Mg", 0.1199, 0.0955, 0.9313], ["Hf", 0.1647, 0.184, 0.559], ["Hf", 0.4604, 0.0055, 0.9287], ["O", 0.1767, 0.4485, 0.6774], ["Mg", 0.6451, 0.5031, 0.5236], ["O", 0.4511, 0.2275, 0.5273], ["Mg", 0.072, 0.0664, 0.6812], ["O", 0.9839, 0.6526, 0.8085], ["Mg", 0.5721, 0.3164, 0.7863], ["Hf", 0.6081, 0.196, 0.5441], ["O", 0.5694, 0.9209, 0.5552], ["Mg", 0.8907, 0.7496, 0.9059], ["Hf", 0.2675, 0.3363, 0.9332], ["Mg", 0.0033, 0.3158, 0.7409], ["O", 0.1731, 0.8932, 0.6626], ["Mg", 0.6067, 0.7141, 0.9163], ["Mg", 0.9877, 0.854, 0.5466], ["O", 0.0669, 0.1794, 0.7782], ["O", 0.4672, 0.2331, 0.7524], ["N", 0.1866, 0.5417, 0.8424], ["N", 0.5827, 0.6229, 0.4825], ["Mg", 0.0573, 0.2576, 0.835], ["N", 0.142, 0.093, 0.4926], ["O", 0.5287, 0.8633, 0.8982], ["N", 0.8948, 0.8215, 0.9637], ["O", 0.0845, 0.6086, 0.5748], ["Hf", 0.1291, 0.7951, 0.7152], ["Hf", 0.5251, 0.7786, 0.5181], ["N", 0.645, 0.2113, 0.6926], ["Hf", 0.8142, 0.6249, 0.7884], ["O", 0.9972, 0.9236, 0.6007], ["Hf", 0.5073, 0.91, 0.613], ["Hf", 0.1465, 0.0268, 0.7886], ["N", 0.3806, 0.7223, 0.5471], ["O", 0.9001, 0.397, 0.6901]]}, "definitions": "The barrier for holes is the channel's valence edge less the insulator's, and that for electrons is the insulator's conduction edge less the channel's. By our own rule, the glass's valence edge passes over one filled level for every 20 anions, which in oxides usually puts it 0.2 to 0.7 eV under the highest, and with nitrogen can put it further. Its conduction edge passes over up to as many empty levels that are spread over fewer than ten atoms.", "run_times": ["r²SCAN and HSE06 on the channel's crystal in our DFT code (8 atoms): 279 s on 16 vCPUs (AMD EPYC).", "melt, quench and vibrations of the glass with PET-MAD, 6 runs (115 atoms): 2,309 to 3,335 s each on 4 vCPUs (AMD EPYC).", "r²SCAN relaxation of the glass in our DFT code, 6 runs (115 atoms): 183 to 632 s each on 16 vCPUs (AMD EPYC, Intel Xeon).", "levels of the glass in our DFT code, once with HSE06 and twice with dielectric-dependent PBE0, 6 runs (115 atoms): 439 to 1,338 s each on 16 vCPUs (AMD EPYC, Intel Xeon).", "melt and quench of the insulator on the channel with PET-MAD, 10 runs (255 atoms): 641 to 2,987 s each on 16 vCPUs (AMD EPYC, Intel Xeon).", "r²SCAN relaxation of the stack in our DFT code, 10 runs (255 atoms): 473 to 899 s each on 16 vCPUs (AMD EPYC, Intel Xeon)."]}